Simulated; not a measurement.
{"formula": "Ba2Mg3ZnGe4", "space_group": "P-4m2", "property": "optical response and colour of a metal", "method": {"name": "r²SCAN", "program": "dft", "known_error": "In our tests on 21 metals, its reflectance near 633 nm missed the measured one by 4 percentage points in the median, but by 19 to 28 in copper, TiN and AuAl₂, and in an earlier test by 38 in VN."}, "notes": ["The spectrum is that of independent particles, without local fields or spin–orbit coupling. The free electrons' damping isn't calculated, but taken as 0.1 eV. The transitions between bands are smeared by 0.1 eV, and their lifetimes, which would smooth peaks and dips, are left out.", "A reflectance is a flat surface's at normal incidence, and the colour is that of its mirror reflection in daylight. They and ε are means over polarisations. The film is free-standing and has that mean ε, and the sunlight is AM1.5G. The sphere is far smaller than the wavelength, and a value for a range is a mean over photon energy. The dip is the lowest clear local minimum from 390 to 750 nm, and its place is only rough.", "The lowest plasmon is taken as the first energy at which ε₁ rises through zero with an ε₂ under 2, or under 5 if that zero is sharp. The strongest peak of energy loss can lie far higher. Over 8 eV ε₁ often grazes zero, so the plasmon can be many eV wide, and another zero could have counted. Its energy hasn't been tested against measurement."], "structure": {"cell": {"a": 4.604, "c": 11.273}, "sites": [["Ba", "2g", 0, 0.5, 0.2457], ["Mg", "1a", 0, 0, 0], ["Mg", "2g", 0, 0.5, 0.6317], ["Zn", "1b", 0.5, 0.5, 0], ["Ge", "1c", 0.5, 0.5, 0.5], ["Ge", "1d", 0, 0, 0.5], ["Ge", "2g", 0, 0.5, 0.8705]], "relaxed_in": "r²SCAN", "starting_structure": "a calculated one from the Alexandria database"}, "values": {"unscreened_plasma_energy_of_free_electrons_eV": 4.56, "least_unscreened_plasma_energy_over_polarisations_eV": 0.66, "polarisation_of_plasmon_and_onset": "across c", "lowest_plasmon_eV": 11.94, "interband_onset_eV": null, "reflectance_percent": {"450 nm": 52, "550 nm": 42, "633 nm": 40, "650 nm": 39}, "permittivity_at_633_nm": {"ε1": 11, "ε2": 13}, "dip_in_reflectance": {"wavelength_nm": 700, "reflectance_percent": 37}, "interband_ε2": {"0.5 eV": 18, "0.75 eV": 11, "1 eV": 6.2, "1.25 eV": 5.3, "1.5 eV": 6.3, "2 eV": 13, "3 eV": 21, "5 eV": 6.3}, "colour_CIELAB": {"L*": 72, "a*": 1, "b*": -9, "C*": 9}, "sunlight_absorbed_by_an_opaque_piece_percent": 48, "daylight_through_a_10_nm_film_percent": 28, "width_of_hyperbolic_range_eV": 1.02, "absorption_of_a_small_sphere_in_water_um2_per_um3": {"400 to 700 nm": 11, "700 to 1350 nm": 9.0}, "mean_interband_ε2_from_800_to_2500_nm": 8.8}, "ground_state": {"method": "r²SCAN", "program": "dft", "energy_above_hull_meV_per_atom": 51, "magnetic_order": "none"}, "notes_on_the_results": {"notes": ["The free electrons' plasma energy is 4.56 eV (5.6 across c and 0.7 along c). The plasmon is given for light polarised across c, where the crystal conducts best. That polarisation's ε₁ first rises through zero at 1.55 eV, but with an ε₂ of 7.0 that is too damped to count as a plasmon. The lowest zero that is sharp, or has little loss, is the plasmon at 11.94 eV.", "Up to 8 eV, the mean ε₂ of the transitions between bands has a local peak of 21 at 2.8 eV. For light polarised across c, the ε₂ of the transitions between bands is already over 1 at 0.3 eV, the lowest energy that is looked at, so no onset is given. A clear window, in which it stays under 1 just above the plasmon, is looked for only where the plasmon lies under 5 eV.", "At 633 nm, by axis, ε is 6.5 + 9.5i across c and 21 + 20i along c. Depending on the polarisation, it reflects 35% across c and 50% along c, a contrast of 15 points.", "Between 0.5 and 5 eV, a small sphere of it in water absorbs with its most prominent peak at 1.42 eV, where its cross-section for each volume is 16 μm² per μm³ and ε is −3.3 + 6.6i for the polarisation that absorbs most. By 5 eV that cross-section has risen further, to 84. The sphere's plasmon needs ε₁ near −3.5 and a small ε₂.", "From 0.3 eV, the lowest energy that is looked at, to 1.32 eV the crystal is hyperbolic: ε₁ is negative for one polarisation and positive for another, and in both larger in size than ε₂. The loss matters least at 0.92 eV, where ε is −30 + 12i across c and 16 + 5.9i along c. Its upper end is set by the negative ε₁, and just beyond it ε is −6.3 + 6.6i across c."]}, "run_times": {"this_property": ["r²SCAN single point with independent-particle optics (10 atoms, 256 k-points, 128-point k-mesh for the optics, 138 bands, k·p interpolation between the k-points): 1.9 min on 4 vCPUs (AMD EPYC)."]}}